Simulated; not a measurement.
{"formula": "Dy2OS2", "space_group": "P2_1/c", "property": "point defect", "of": {"defect": "N on S's site", "site": ["S", "4e", 0.4236, 0.2229, 0.4697]}, "method": {"name": "HSE06 supercell at one k-point, with the atoms held where r²SCAN left them after a search in PBEsol, and corrected for its size", "program": "VASP 6.6.1, with our DFT code for the band gap and the permittivities, and pydefect 0.10.1 for the correction"}, "notes": ["The remaining notes are on the crystal's structure and ground state.", "Dy is calculated as trivalent, with its 4f electrons held in the core, so their moment and levels are left out. Its PAW file is pslibrary's, regenerated with an added f projector that was set by agreement with VASP.", "The gap in r²SCAN is usually too narrow, but the 4f levels that are left out, above all Pr's and Tb's, can really lie inside a wide gap, and make the real one narrower still."], "caution": "Some of these results are doubtful; see the notes after them.", "values": {"host_band_gap_eV": 3.54, "stable_charges": [3, 2, 1, -1], "transition_levels": [{"charges": "+3/+2", "above_valence_band_eV": 0.26, "below_conduction_band_eV": 3.29}, {"charges": "+2/+1", "above_valence_band_eV": 0.42, "below_conduction_band_eV": 3.12}, {"charges": "+1/-1", "above_valence_band_eV": 1.52, "below_conduction_band_eV": 2.03}]}, "structure": {"cell": {"a": 8.256, "b": 6.879, "c": 6.849, "beta": 99.44}, "sites": [["Dy", "4e", 0.0763, 0.1434, 0.3218], ["Dy", "4e", 0.3613, 0.5539, 0.2497], ["O", "4e", 0.1166, 0.0871, 0.6498], ["S", "4e", 0.1801, 0.6344, 0.5754], ["S", "4e", 0.4236, 0.2229, 0.4697]], "relaxed_in": "r²SCAN", "starting_structure": "a measured one from the Crystallography Open Database"}, "ground_state": {"method": "r²SCAN", "program": "our DFT code", "energy_above_hull_meV_per_atom": 9, "magnetic_order_without_4f_moments": "none"}, "notes_on_the_results": {"notes": ["Charges from +3 to −1 were calculated, in a supercell of 60 atoms whose images lie 9.7 Å apart. There, at one mean-value k-point, away from Γ, VASP relaxed 18 defect structures with PBEsol, and then, with r²SCAN, the best at each charge that the defect held. A relaxation stops, often at its first step in the second functional, once it is predicted to gain under 4 meV more in the first or 8 meV in the second, and that gain is counted. One that runs out of steps may have up to 50 meV left. The size correction (after Kumagai and Oba) uses a static permittivity of 15.8 to 16.8 by axis. Of two sites it is on the one that is lowest at a charge of −1, by 0.13 eV in PBEsol. Its other charges were started only there, and on another site its levels may differ.", "VASP then ran HSE06 on five of the defect's structures and on the perfect cell, with the atoms held. Those are the states that were stable in r²SCAN or might become so, and the hybrid hasn't tested any other charge. The valence-band top is the perfect cell's highest level, moved by r²SCAN's step from its k-point to the true top, and the gap of 3.5 eV is HSE06's by our DFT code. The 4f electrons of Dy are held in the core, so any band edge, level or trapping that they would bring is left out.", "As the Fermi level rises through the gap, the defect's charge goes from +3 to +2, then +1, then −1. (+3/+2) lies 0.26 eV above the valence-band top and 3.29 eV below the conduction-band bottom. (+2/+1) lies 0.42 eV above the valence-band top and 3.12 eV below the conduction-band bottom. (+1/−1) lies 1.52 eV above the valence-band top and 2.03 eV below the conduction-band bottom. It takes more than one electron at once (negative U), and there the charge 0 lies 0.44 eV higher.", "Counting from the valence-band top, the study from r²SCAN's energies, in the same gap, has (+3/+2) at 0.04 eV; (+2/+1) at 0.47 eV; (+1/−1) at 1.40 eV.", "At a charge of −1, it has 4 Dy at 2.33 to 2.40 Å, 2 O at 3.26 to 3.51 Å and 1 S at 3.40 Å, where S had 5 Dy at 2.73 to 2.93 Å, 2 O at 3.14 to 3.33 Å and 1 S at 3.32 Å (of which 1 Dy is now 3.39 Å away), and lies 0.3 Å off the site. At a charge of +1, it has 1 S at 1.77 Å and 3 Dy at 2.32 to 2.36 Å, where S had 5 Dy at 2.73 to 2.93 Å, 2 O at 3.14 to 3.33 Å and 1 S at 3.32 Å (of which 2 Dy are now 4.31 to 4.58 Å away, 2 O are now 3.98 to 4.61 Å away and 1 S is now 3.68 Å away), and lies 1.6 Å off the site. At a charge of +2, with one unpaired electron and 76% of the atoms' spin on one N and one S, it has 1 S at 1.67 Å and 3 Dy at 2.39 to 2.52 Å, where S had 5 Dy at 2.73 to 2.93 Å, 2 O at 3.14 to 3.33 Å and 1 S at 3.32 Å (of which 2 Dy are now 4.29 to 4.59 Å away, 2 O are now 4.01 to 4.62 Å away and 1 S is now 3.60 Å away), and lies 1.6 Å off the site. At a charge of +3, it has 2 S at 1.78 to 1.80 Å and 2 Dy at 2.27 to 2.33 Å, where S had 5 Dy at 2.73 to 2.93 Å, 2 O at 3.14 to 3.33 Å and 1 S at 3.32 Å (of which 3 Dy are now 4.28 to 4.68 Å away, 2 O are now 3.54 to 4.11 Å away and 1 S is now 5.15 Å away), and lies 2.3 Å off the site.", "That near the valence-band top, and at so high a charge, (+3/+2) may not lie in the gap at all, given the error of the correction for the cell's size.", "At a charge of +3 it has moved so far that it is really an interstitial beside a vacancy. Only the nearest neighbours are listed, so longer bonds may be left out.", "The charge +2 is stable by only 0.08 eV, which is within this method's error, so it may not be stable at all. HSE06 often makes so wide a gap too narrow, by a few tenths of an eV or, in the widest, by over 2 eV, so levels may lie further from one edge or both than is given, and one just inside the true gap may be missed."], "on_the_method": {"known_error": "Only two deep acceptors' levels were checked, which were 0.06 and 0.13 eV deeper than measured."}}, "run_times": {"this_property": ["Our DFT code, r²SCAN single point (20 atoms, 30 k-points): 12 s on 4 vCPUs (AMD EPYC).", "Our DFT code, HSE06 single point with band energies (20 atoms, 30 k-points, bands at 1 k-point): 2.5 min on 16 vCPUs (AMD EPYC).", "Our DFT code, r²SCAN single point with band energies (20 atoms, 54 k-points, bands at 4 k-points): 19 s on 4 vCPUs (AMD EPYC).", "Our DFT code, r²SCAN DFPT Γ-point phonons, permittivity and Born charges with their ground state (20 atoms, 30 k-points, 288-point k-mesh for the field's response in a reduced basis): 11 min on 16 vCPUs (AMD EPYC).", "pydefect, finite-size charge corrections, 23 runs: 2 to 3 s each on 4 vCPUs, summing to 59 s.", "Its runs, timed or not, include those on the perfect crystal, and the semilocal search for the defect's structures."]}}